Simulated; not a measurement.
{"formula": "YB2", "space_group": "P6/mmm", "property": "shifts of the vibrations at Γ with pressure", "method": {"name": "harmonic modes at Γ, from force constants by perturbation theory in r²SCAN, in cells with 2% less and more volume, with the shape and atoms relaxed", "program": "The DFT code, with our own scripts for the modes and their slopes", "known_error": "In our only test on a metal, Sb, the slope was nearly twice the measured one, while in 14 insulators without moments, half of 62 measured slopes, all under 10 cm⁻¹ per GPa, were met within 0.4."}, "notes": ["A Grüneisen parameter is −d ln ν/d ln V, and a slope is that times the frequency over the bulk modulus, both at zero pressure and 0 K.", "In our tests, two codes' Grüneisen parameters differed by up to 0.15 for lines above 170 cm⁻¹, and mostly by up to 0.4 for those from 90 to 150, and none under 90 was compared.", "The k-points can move a metal's low modes far: in our tests a denser mesh raised one by half in one metal, and made a large imaginary one real in another."], "caution": "Some of these results are doubtful; see the notes after them.", "structure": {"cell": {"a": 3.299, "c": 3.866}, "sites": [["Y", "1a", 0, 0, 0], ["B", "2d", "1/3", "2/3", 0.5]], "relaxed_in": "r²SCAN", "starting_structure": "a measured one from the Crystallography Open Database"}, "values": {"highest_mode_slope_cm-1_per_GPa": 6.4, "highest_mode_gruneisen_parameter": 1.79, "least_gruneisen_parameter_of_modes_from_50_cm-1": 1.01, "modes": [{"frequency_cm-1": 351, "symmetry": "E1u", "allowed_in": "infrared", "gruneisen_parameter": 1.26, "slope_cm-1_per_GPa": 2.6, "kinetic_energy_and_motion": "B 80%, Y 20%"}, {"frequency_cm-1": 360, "symmetry": "A2u", "allowed_in": "infrared", "gruneisen_parameter": 1.95, "slope_cm-1_per_GPa": 4.2, "kinetic_energy_and_motion": "B 80%, Y 20%"}, {"frequency_cm-1": 593, "symmetry": "B1g", "allowed_in": "neither Raman nor infrared", "gruneisen_parameter": 1.01, "slope_cm-1_per_GPa": 3.6, "kinetic_energy_and_motion": "B 100%"}, {"frequency_cm-1": 601, "symmetry": "E2g", "allowed_in": "Raman", "gruneisen_parameter": 1.79, "slope_cm-1_per_GPa": 6.4, "kinetic_energy_and_motion": "B 100%; stretches B–B"}], "bulk_modulus_GPa": 167, "percent_change_of_axes_for_1_percent_of_volume": {"a": 0.34, "c": 0.32}}, "ground_state": {"method": "r²SCAN", "program": "dft", "energy_above_hull_meV_per_atom": 0, "magnetic_order": "none"}, "notes_on_the_results": {"notes": ["If it's really a metal, free electrons largely hide the infrared lines.", "A separate calculation of its harmonic spectrum, by frozen waves, found no imaginary mode at its own wavevectors."]}, "run_times": {"this_property": ["r²SCAN relaxation in a fixed cell, 5 runs (3 atoms, 6,800 k-points, 1 step): 11 to 12 s each on 4 vCPUs (Intel Xeon), summing to 59 s.", "r²SCAN DFPT Γ-point phonons with their ground state, 3 runs (3 atoms, 6,800 k-points): 34 to 74 s each on 16 vCPUs, summing to 2.7 min.", "Together these used 47 vCPU-minutes."]}}